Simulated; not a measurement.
{"formula": "BiIn2GaS6", "space_group": "P2_1/m", "property": "point defect", "of": {"defect": "Ho on Bi's site"}, "method": {"name": "r²SCAN+rVV10 supercell at one k-point, searched from several starting structures in PBEsol, corrected for its size, and set against HSE06's band edges, with the 4f electrons of Ho held in the core, as many as Ho³⁺ has", "program": "VASP 6.6.1, with our DFT code for the band edges and the permittivity, and pydefect 0.10.1 for the correction", "known_error": "This sort of defect wasn't checked systematically, but donors' levels deeper than 0.1 eV were 0.4 eV from measured ones on average, and anion vacancies' 0.6 eV; any level at which the 4f shell of Ho gains or loses an electron is missing, and so is any charge that needs one; formation energies were 0.5 eV off for Schottky and Frenkel pairs, nearly all in halides, and a like calculation of neutral oxygen vacancies was 0.8 eV off."}, "notes": ["Charges from +4 to −2 were calculated, in a supercell of 60 atoms whose images lie 11.2 Å apart. There, at one mean-value k-point, away from Γ, VASP relaxed 23 defect structures with PBEsol, and then, with r²SCAN+rVV10, the best at each charge that the defect held. A relaxation stops, often at its first step in the second functional, once it is predicted to gain under 4 meV more in the first or 8 meV in the second, and that gain is counted. One that runs out of steps may have up to 50 meV left. The size correction (after Kumagai and Oba) uses a static permittivity of 13 to 25 by axis.", "The 4f electrons of Ho are held in the core, so any band edge, level or trapping that they would bring is left out.", "An electron that might trap itself beside it wasn't sought. This Ho has no valence electron left to give once the defect's charge is 0, so at +4 the further holes are on the host's atoms. Only the nearest neighbours are listed, so longer bonds may be left out. In such a compound of Bi, HSE06's gap may be too wide as well as too narrow, and the levels' depths err with it. The edges' error also passes into the formation energies of charged states, and of those with a shallow or localised carrier.", "The remaining notes are on the crystal's structure and ground state.", "Without spin–orbit coupling, the gap in r²SCAN+rVV10 of a compound of Pb, Bi or Po can be far wider than the real one, as it is in PbTe and Bi₂Te₃.", "With spin–orbit coupling a gap in r²SCAN+rVV10 is usually too narrow, so it needn't be nearer the real one than the gap without."], "caution": "Some of these results are doubtful; see the notes after them.", "values": {"host_band_gap_eV": 2.72, "stable_charges": [4, 0], "further_charges_may_be_stable": true, "transition_levels": [{"charges": "+4/0", "above_valence_band_eV": 0.51, "below_conduction_band_eV": 2.21}], "formation_energy_with_fermi_level_at_valence_band_top_eV": {"+4": -1.65, "+2": -0.57, "0": 0.37}, "formation_energy_with_fermi_level_in_mid_gap_eV": 0.37, "growth_for_these_energies": {"favours_the_defect": "most", "chemical_potentials_from_elements_at_0_K_eV": {"Ho": -4.88, "Bi": 0.0}, "in_equilibrium_with": ["solid InGaS₃ from the Materials Project", "solid In₂S₃ from the Materials Project", "solid Ho₃InS₆ from the Materials Project"]}}, "structure": {"cell": {"a": 11.186, "b": 3.8, "c": 12.283, "beta": 116.81}, "sites": [["Bi", "2e", 0.0936, 0.25, 0.388], ["In", "2e", 0.2401, 0.25, 0.7764], ["In", "2e", 0.4498, 0.25, 0.3563], ["Ga", "2e", 0.6666, 0.25, 0.9058], ["S", "2e", 0.0109, 0.25, 0.7803], ["S", "2e", 0.2381, 0.25, 0.1309], ["S", "2e", 0.4584, 0.25, 0.7336], ["S", "2e", 0.6418, 0.25, 0.0769], ["S", "2e", 0.656, 0.25, 0.5688], ["S", "2e", 0.8593, 0.25, 0.396]], "relaxed_in": "r²SCAN+rVV10", "starting_structure": "a calculated one from the Materials Project"}, "ground_state": {"method": "r²SCAN+rVV10", "program": "our DFT code", "energy_above_hull_meV_per_atom": 0, "magnetic_order": "none"}, "notes_on_the_results": {"notes": ["Aligned by the mean electrostatic potential, HSE06's valence-band top lies 0.33 eV below r²SCAN+rVV10's, and its conduction-band bottom 0.17 eV above r²SCAN+rVV10's, whose gap is 2.22 eV with the supercell's settings. These values leave out spin–orbit coupling, which narrows the ground state's gap by 0.31 eV. Unless it is said below, a deep level stays put while those edges move, so its depth changes by that edge's shift.", "The level (+4/0) is where those two charges cross, but the charge +3 may be stable between them, since no state was found that holds its electron, but with a calculated band mass of 0.39 free-electron masses that would be bound too tightly for a hydrogen-like model. Whatever that state's energy, the charges +4 and +2 cross 0.54 eV above the valence-band top and 2.18 eV below the conduction-band bottom. The charge of 0 may not be stable at all, since the state at a charge of +3 may lie lower.", "At a charge of 0, it has 7 S at 2.73 to 2.91 Å, where Bi had 7 S at 2.66 to 3.22 Å, and lies 0.3 Å off the site. At a charge of +4, it has 6 S at 2.63 to 2.85 Å, where Bi had 7 S at 2.66 to 3.22 Å (of which 2 S are now 3.89 to 4.00 Å away), and lies 1.8 Å off the site, and one S atom has moved 2.1 Å towards the defect's site, and two S have formed a bond of 2.06 Å.", "At a charge of +2 it or the atoms near it can rearrange, but the best such structure that was found misses being stable by 0.07 eV where it comes nearest: it has 7 S at 2.75 to 2.91 Å, where Bi had 7 S at 2.66 to 3.22 Å, and lies 0.6 Å off the site, and 2 S atoms have moved 0.9 Å off their sites, and two S have formed a bond of 2.08 Å.", "The following capture's numbers are only for information, and aren't settled, since one of its two states is never stable. At a charge of +1 the defect can capture an electron from the conduction-band bottom, which frees 2.51 eV. The atoms then move, by 5.1 amu^½ Å in mass-weighted distance, and give 0.65 eV to phonons, so the emission peaks at 1.86 eV. Of that relaxation, 0.14 eV is the correction for the cell's size, mostly for the ions' polarisation beyond it. The motion and its forces are only those within the cell. By the forces that set off that motion, the phonons' mean energy is 24 meV, and so the Huang–Rhys factor is 27. That makes the band 0.29 eV wide at half its height in the cold, and 0.45 eV at 300 K. The two states' parabolas cross 1.3 eV up, which is the classical barrier to capture without light. Any error in HSE06's gap passes into these energies. This capture is at the level (+1/0), 0.21 eV above the valence-band top and 2.51 eV below the conduction-band bottom. That isn't among the levels above, since the state at a charge of +1 misses being stable by 0.29 eV where it comes nearest. In that state the hole traps itself. It is shared by two S, which close from 3.58 to 3.11 Å and hold 39% and 28% of its orbital.", "These further numbers aren't settled. A state at a charge of +3 isn't counted, since this method can't put a further, loosely held hole on the same footing as the trapped first one. If it is counted, then by r²SCAN+rVV10's own states, at +4, +3, +2 and 0, without the trapped one, (+4/0) lies 0.51 eV above the valence-band top, and the metastable (+4/+3) lies 0.98 eV above the valence-band top.", "With the Fermi level at the valence-band top, the formation energy is 0.16 eV at a charge of +1. By these runs that charge is never stable.", "With the Fermi level less than 0.41 eV above the valence-band top its energy is below zero, so it would form until it had pushed the Fermi level back."]}, "run_times": {"this_property": ["Our DFT code, r²SCAN single point, 2 runs (20 atoms): 8 s (24 k-points) and 22 s (84 k-points) on 4 vCPUs (AMD EPYC 9R45).", "Our DFT code, r²SCAN single point with band energies, 5 runs (20 atoms): from 17 s (24 k-points, bands at 45 k-points) to 27 s (24 k-points, bands at 57 k-points) on 4 vCPUs, summing to 1.8 min.", "Our DFT code, HSE06 single point with band energies (20 atoms, 20 k-points, bands at 5 k-points): 2.4 min on 32 vCPUs (AMD EPYC).", "Our DFT code, r²SCAN DFPT Γ-point phonons, permittivity and Born charges with their ground state (20 atoms, 40 k-points, further k-points of its own for the field's response): 2.2 min on 16 vCPUs (Intel Xeon).", "pydefect, finite-size charge corrections, 30 runs: 2 to 6 s each on 4 vCPUs, summing to 85 s.", "Its runs, timed or not, include those on the perfect crystal, and any on an element, but not those behind its hull of competing phases."]}}